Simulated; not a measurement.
{"formula": "RbK2In3F12", "space_group": "R-3m", "property": "band gap", "method": {"name": "HSE06, without phonons or spin–orbit coupling, but for the values that name the coupling", "program": "dft"}, "values": {"band_gap_eV": 6.72, "gap_type": "direct", "valence_top_at": "Γ", "conduction_bottom_at": "Γ", "least_direct_gap_eV": 6.72, "band_gap_with_spin_orbit_eV": 6.72}, "structure": {"cell": {"a": 7.955, "c": 18.263}, "sites": [["Rb", "3a", 0, 0, 0], ["K", "6c", 0, 0, 0.368], ["In", "9d", 0.5, 0, 0.5], ["F", "18h", 0.1273, 0.8727, 0.1451], ["F", "18h", 0.1384, 0.8616, 0.7253]], "relaxed_in": "r²SCAN", "starting_structure": "a calculated one from the Alexandria database"}, "ground_state": {"method": "r²SCAN", "program": "dft", "energy_above_hull_meV_per_atom": 46, "band_gap_eV": 5.42, "magnetic_order": "none"}, "notes_on_the_results": {"notes": ["Spin–orbit coupling doesn't change the gap in r²SCAN on this structure, and so is taken not to change HSE06's."], "on_the_method": {"known_error": "In our tests on 19 halides to which it gave over 6 eV, HSE06 was 2 eV narrower than the measured gap on average."}}, "run_times": {"this_property": ["HSE06 single point with band energies (18 atoms, 16 k-points, bands at 2 k-points): 26 s on 16 vCPUs (Intel Xeon).", "r²SCAN+SOC single point with band energies (18 atoms, 3×3×3 k-mesh, with a search for the band edges over many further k-points): 17 s on 16 vCPUs (Intel Xeon).", "Together these used 11 vCPU-minutes.", "Of these, the runs added for a study of the band edges with spin–orbit coupling (methods run: r²SCAN+SOC) used 4.5 vCPU-minutes.", "A calculation may also rest on runs that weren't added for it."]}}